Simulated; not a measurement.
{"formula": "Si", "space_group": "P6_3/mmc", "property": "surface energy and band edges", "of": {"face": "(1 0 -1 0)", "termination": "Si, with Si at 1.11 Å beneath it as cut"}, "method": {"name": "r²SCAN on a slab, with HSE06 for the band edges that are marked so", "program": "dft", "known_error": "In our tests on ten faces, ionisation energies were on average 0.4 eV off in HSE06 and 0.8 in r²SCAN, and up to 1.1 and 1.7 too low (MgO), and seven faces' affinities 0.3 and 0.4 eV off on average, and up to 0.9 and 1.2; the surface energy is untested."}, "notes": ["The band edges given are the crystal's own.", "Broken Si–Si bonds may be left dangling, and a face that rebonds can have a far lower energy and other band edges.", "The surface stress is rough: in our test on one face of a metal, it went from 0.8 to 1.9 N/m with the mesh and the thickness.", "The cut breaks 8.2 Si–Si (2.35 Å) bonds per nm², for the two new faces together.", "The slab is bare and stoichiometric. A learned potential (PET-OMat) chose its cut and starting positions, from which r²SCAN relaxed it, with its middle held. A reconstruction may have been missed."], "caution": "Some of these results are doubtful; see the notes after them.", "values": {"surface_energy_J_per_m2": 1.35, "ionisation_energy_eV": 4.72, "electron_affinity_eV": 4.11, "ionisation_energy_hse06_eV": 4.84, "electron_affinity_hse06_eV": 3.87, "work_function_eV": 4.91, "gap_at_face_eV": 0.0, "tensile_surface_stress_averaged_over_directions_N_per_m": -0.9, "outer_atoms_move_out_from_slab_middle_A": {"Si": -0.19}}, "measured": ["Measured on Si (diamond, Fd-3m): electron affinity 4.15 eV (300 K).", "Measured on Si (Fd-3m): electron affinity 4.05 eV (bulk).", "Measured on Si (cubic, Fd-3m): electron affinity 4.05 eV.", "Measured on Si (Fd-3m): ionisation energy 5.33 eV.", "Measured on Si (Fd-3m): ionisation energy 5.15 eV (photoelectric threshold).", "Measured on Si (Fd-3m): ionisation energy 5.1 eV (photoemission threshold).", "Measured on Si (Fd-3m): surface energy 1.24 J/m².", "Measured on Si (Fd-3m): surface energy 1.24 J/m² (single crystal, solid-vapour).", "Measured on Si (Fd-3m): work function 4.85 eV (polycrystal).", "Measured on Si (Fd-3m): work function 4.6 eV."], "structure": {"cell": {"a": 3.833, "c": 6.341}, "sites": [["Si", "4f", "1/3", "2/3", 0.0631]], "relaxed_in": "r²SCAN", "starting_structure": "a calculated one from the Materials Project", "slab": {"atoms": 28, "thickness_A": 23.2, "surface_cell": {"a": 3.83, "b": 6.34, "gamma": 90.0}}}, "ground_state": {"method": "r²SCAN", "program": "dft", "energy_above_hull_meV_per_atom": 13, "magnetic_order": "none"}, "notes_on_the_results": {"notes": ["The face has states of its own at the Fermi level. Moments or a larger reconstruction could open a gap and lower the energy.", "In the slab's middle the Fermi level lies 0.2 eV under the crystal's gap. In a thick crystal, charge would pass between the face and the inside and bend the bands, so the ionisation energy and the affinity may be too low by about as much.", "HSE06 was run on a mesh that is coarse for a slab with no gap, so its band edges are less sure.", "The remaining notes are on the crystal's structure and ground state.", "Another structure of this formula, a measured one (COD 4104917) in space group Fd-3m, lies 13 meV per atom below the crystal.", "At its size, the gap in r²SCAN is typically 20 to 40% too narrow, by our tests, and can be under half the real one."]}, "run_times": {"this_property": ["The learned potential PET-OMat, first guess at the structure, which DFT may not use (4 atoms): 10 s on 4 vCPUs (AMD EPYC).", "The learned potential PET-OMat, screening and relaxations of candidate slabs, 3 runs (at most 128 atoms): from 15 s (1 face) to 3.1 min (12 faces) on 16 vCPUs (AMD EPYC), summing to 4.2 min.", "r²SCAN relaxation in a fixed cell, 7 runs (cell with vacuum): from 7 s (12 atoms, 100 k-points, 4 steps) to 88 s (56 atoms, 30 k-points, 6 steps) on 16 vCPUs, summing to 3.6 min.", "r²SCAN relaxation in a fixed cell, 2 runs (8 atoms, cell with vacuum): 7 s (36 k-points, 4 steps) and 10 s (100 k-points, 3 steps) on 4 vCPUs (AMD EPYC).", "r²SCAN single point, 7 runs (cell with vacuum): from 12 s (20 atoms, 135 k-points) to 81 s (56 atoms, 60 k-points) on 16 vCPUs, summing to 5.2 min.", "r²SCAN single point, 8 runs: from 5 s (8 atoms, 36 k-points, cell with vacuum) to 39 s (8 atoms, 1,380 k-points) on 4 vCPUs (AMD EPYC), summing to 1.9 min.", "HSE06 single point with band energies (4 atoms, 245 k-points, bands at 2 k-points): 7 s on 16 vCPUs (AMD EPYC).", "r²SCAN single point with band energies, 2 runs (4 atoms, bands at 1 k-point): 4 s (245 k-points) and 6 s (320 k-points) on 4 vCPUs (AMD EPYC).", "HSE06 single point, 3 runs (cell with vacuum): from 15 s (8 atoms, 36 k-points) to 5.2 min (40 atoms, 12 k-points) on 16 vCPUs (AMD EPYC), summing to 7.7 min.", "Together these used 5.7 vCPU-hours.", "These runs were for 3 cuts of its faces together."]}}